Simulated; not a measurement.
{"formula": "Sc2TiInN", "space_group": "P4/mmm", "property": "plasma frequency and Fermi velocity", "method": {"name": "r²SCAN", "program": "The DFT code and BoltzTraP2 26.3.1", "known_error": "In our tests on 28 metals, its plasma frequencies missed the measured ones by 13% in the median and were mostly too high, most of all in the magnets Fe and FeSn, at 1.7 and 2.6 times the measured."}, "notes": ["BoltzTraP2 interpolated the bands from 135 irreducible k-points. The sums over the Fermi surface are at 300 K, without spin–orbit coupling. The plasma frequency is Drude's, unscreened. All electrons are taken to have one mean free path λ, which isn't calculated. Correlations that make electrons heavier are left out.", "These are the figures of the magnetic order that is given, and can change much with that order.", "The remaining notes are on the crystal's structure and ground state.", "r²SCAN can give a metal moments that are too large, or that the real one lacks, and can choose the wrong order."], "values": {"plasma_frequency_eV": 2.7, "rms_fermi_velocity_1e5_m_per_s": 3.37, "resistivity_times_mean_free_path_1e-16_ohm_m2": 22.9, "lowest_plasma_frequency_eV": 2.47, "highest_plasma_frequency_eV": 3.12, "resistivity_times_mean_free_path_along_best_axis_1e-16_ohm_m2": 18.1, "resistivity_times_mean_free_path_along_worst_axis_1e-16_ohm_m2": 26.4}, "structure": {"cell": {"a": 4.475, "c": 4.173}, "sites": [["Sc", "2e", 0, 0.5, 0.5], ["Ti", "1a", 0, 0, 0], ["In", "1c", 0.5, 0.5, 0], ["N", "1b", 0, 0, 0.5]], "relaxed_in": "r²SCAN", "starting_structure": "a calculated one from the Alexandria database"}, "ground_state": {"method": "r²SCAN", "program": "dft", "energy_above_hull_meV_per_atom": 29, "magnetic_order": "antiferromagnetic"}, "notes_on_the_results": {"notes": ["The plasma frequency is 2.47 eV in the ab plane and 3.12 along c, with a root mean square of 2.70. On their own k-mesh, these sums have 0.41 states per eV and atom at the Fermi level.", "The resistivity times λ is 26.4 × 10⁻¹⁶ Ω m² in the ab plane and 18.1 along c, with a harmonic mean of 22.9."]}, "run_times": {"this_property": ["r²SCAN single point with band energies, 3 runs (10 atoms, 512 k-points, spin-polarised): from 14 s (bands at 58 k-points) to 27 s (bands at 320 k-points) on 16 vCPUs (AMD EPYC), summing to 57 s.", "BoltzTraP2, band interpolation and Boltzmann transport, 2 runs (10 atoms, 10 bands): 4 s (58 irreducible k-points) and 4 s (135 irreducible k-points) on 4 vCPUs (Intel Xeon).", "Together these used 16 vCPU-minutes."]}}